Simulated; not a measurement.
{"formula": "Rb2ThF6", "space_group": "P-62m", "property": "piezoelectric response", "method": {"name": "r²SCAN, from the Berry phases and stresses of strained cells, the Born charges and the vibrations at Γ, at 0 K", "program": "dft", "known_error": "In our tests of r²SCAN on three crystals like wurtzite, d₃₃ was 2 to 20% from the measured one, and a soft crystal's coefficients, or those whose electrons' and atoms' parts largely cancel, can be much further off."}, "notes": ["The coefficients are the independent ones of one domain, in Voigt's notation, with x along a and y in the plane of a and b. e is for a held strain, and d for a free crystal. Both change sign in the inverted crystal.", "The values leave out spin–orbit coupling.", "The remaining notes are on the crystal's structure and ground state.", "The gap of a halide in r²SCAN is typically 25 to 35% too narrow, by our tests."], "structure": {"cell": {"a": 6.854, "c": 3.837}, "sites": [["Rb", "2c", "1/3", "2/3", 0], ["Th", "1b", 0, 0, 0.5], ["F", "3f", 0.2201, 0, 0], ["F", "3g", 0.6657, 0, 0.5]], "relaxed_in": "r²SCAN", "starting_structure": "a measured one from the Crystallography Open Database"}, "values": {"largest_longitudinal_e_C_per_m2": 0.2, "largest_longitudinal_d_pC_per_N": 6.0, "largest_shear_d_pC_per_N": 12.0, "size_of_hydrostatic_d_pC_per_N": 0.0, "largest_longitudinal_g_mV_m_per_N": 110, "largest_thickness_coupling_k2_percent": 1.1, "largest_shear_thickness_coupling_k2_percent": 4.5, "largest_clamped_film_e31f_C_per_m2": 0.31, "largest_harvesting_figure_GPa": 1.8, "e_C_per_m2": {"e11": 0.2}, "d_pC_per_N": {"d11": 6.0}, "elastic_constants_GPa": {"C11": 70.5, "C12": 36.6, "C13": 23.4, "C33": 126, "C44": 15.9}}, "ground_state": {"method": "r²SCAN", "program": "dft", "energy_above_hull_meV_per_atom": 0, "magnetic_order": "none"}, "notes_on_the_results": {"notes": ["The longitudinal e is largest in size along a, at +0.20 C/m². Of that, +0.15 comes from the electrons with the atoms held, and +0.05 from the atoms' shifts, to which the vibration at 117 cm⁻¹ (66% Rb, 22% Th and 11% F, by kinetic energy) gives +0.17.", "A plate's most nearly longitudinal thickness vibration has a coupling k² of up to 1.1%, with the plate's normal along a. Along it, the static permittivity with the cell held is 5.9, and the stiffness against stretching is 71 GPa. A shear thickness vibration's k² is up to 4.5%, with the normal along the lattice's [1 −1 0]. Its motion is along (x, y, z) = (0.50, 0.87, 0.00), with an e of 0.20 C/m² in size and a stiffness at zero field of 17.0 GPa. The static permittivity along that normal is 5.9.", "In a film that its substrate holds in the plane, the transverse coefficient e₃₁,f, which is the charge on its faces for a stretch in the plane, is up to 0.31 C/m² in size, with the film's normal along a. With that normal, e₃₁,f is −0.31 C/m² for a stretch along (x, y, z) = (0.00, 1.00, 0.00), against −0.07 for one across that. Of the −0.31, −0.22 comes from the electrons with the atoms held, and −0.09 from the atoms' shifts, to which the vibration at 117 cm⁻¹ (66% Rb, 22% Th and 11% F, by kinetic energy) gives −0.26. The harvesting figure e₃₁,f²/ε is up to 1.8 GPa, with the normal along a, where the film's relative permittivity is 5.9.", "In size, the largest longitudinal d is 6.0 pC/N, along a. The largest voltage coefficient g of a plate with electrodes on its faces, which is d over the free crystal's permittivity, both along its normal, is 110 mV m/N, along a. The largest shear coefficient of any cut is 12.0 pC/N in size, with the field along the lattice's [1 −1 0], and the shear in a plane that contains the field. The crystal isn't polar, so an equal pressure on all sides gives no polarisation."]}, "run_times": {"this_property": ["r²SCAN DFPT Γ-point phonons, permittivity and Born charges with their ground state (9 atoms, 96 k-points, further k-points of its own for the field's response): 19 s on 16 vCPUs (AMD EPYC).", "r²SCAN single point with Berry-phase polarisation, 5 runs (9 atoms, 112 k-points): 8 to 16 s each on 4 vCPUs (AMD EPYC), summing to 61 s.", "Together these used 9.1 vCPU-minutes."]}}